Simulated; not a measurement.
{"title": "A matched pair for the selective deposition of Mo: Mo(CO)₆, with Si(nPr)(OMe)₃ as the inhibitor, on Mo(110) and on Si₃N₄", "precursor": "Mo(CO)₆ [hexacarbonylmolybdenum]", "inhibitor": "Si(nPr)(OMe)₃ [trimethoxy(propyl)silane]", "co-reactant": "H₂ [hydrogen]", "series": ["Selective deposition: each precursor, after Si(nPr)(OMe)₃ [trimethoxy(propyl)silane], on two surfaces. The first is bare Mo(110), and the second is amorphous Si₃N₄ with 4.3 NH₂ and 4.3 NH per nm²", "Selective deposition: Mo(CO)₆ [hexacarbonylmolybdenum], after each inhibitor, on two surfaces. The first is bare Mo(110), and the second is amorphous Si₃N₄ with 4.3 NH₂ and 4.3 NH per nm²"], "method": "Plane-wave PAW DFT, on periodic slabs. Learned potentials quenched any glass and proposed the poses and paths, and r²SCAN+rVV10 refined the lowest, so it gives the structures, bond lengths and charges. The other functionals' energies are single points on those structures, with hybrids only where the slab has a gap. A lower pose or path may exist, and only a few sorts of first reaction were searched. On a layer those were up to three sorts at what is left of the surface, and one attack on the inhibitor.", "known_errors": "Such calculations failed our test of whether they predict a measured selectivity. A kinetic rule, which we fixed beforehand, turned their energies into a call of growth on one surface, on the other, or with no selectivity. It was right for 22 of 50 published cases (44%), where always saying “no selectivity” is right for 25. Of the 25 selective cases it got 6 and had 3 backwards, and it called 9 of the other 25 selective. Where all the functionals agreed it was right for 19 of 38. On 24 further cases it got 11, as does that same guess. This tests the slabs, the energies and that rule together, and says nothing of any one energy's accuracy. The simpler comparisons of rates that are given here weren't tested themselves, and neither they nor the methods' agreement should be read as a forecast of whether or where a film grows. Each surface is one small, ideal patch, which is taken to stay as it is. A rate is that of the most reactive site that was found, however scarce, so a face with few such sites can seem as reactive as one with many. Steps, grain boundaries, dirt, later reactions, the precursor's decomposition in the gas and the growth of nuclei are left out, so a ratio of first steps' rates isn't a film's selectivity. This method's transition states missed our check against measurements: r²SCAN+rVV10 put 18 of 19, mostly of small molecules on silicon and metals, lower against the gas than experiments do, and was off by 0.38 eV on average (76% of their mean size, or 3.7 decades in a rate at 250 °C), and rev-vdW-DF2 by 0.30 eV (59%). A second check judged r²SCAN+rVV10's mean errors by pass marks that we fixed beforehand. Its measurements are mostly of small molecules, and its desorptions mostly of weakly bound ones, near 200 K. The 55 free-energy barriers to desorption from metals were 22% off, mostly too high, which passes, but is no better than guessing one value for all (rev-vdW-DF2 was 30% off, mostly too low, and misses). Without Au and Ag r²SCAN+rVV10's error is 32%, which would miss. The 31 on bare oxides and graphite were 18% off, which passes (rev-vdW-DF2 was 29% off, and misses). The 20 prefactors of desorption were 1.5 decades off, mostly too high, which only just passes, but is no better than guessing one value for all. The 16 free-energy barriers to a first reaction on metals were 26% off, mostly too low, which misses (rev-vdW-DF2 was 26% off, mostly too low, and misses). The 14 free-energy barriers to a layer's decomposition on metals were 51% off, mostly too high, which misses, and is no better than guessing one value for all (rev-vdW-DF2 was 50% off, and misses). The worst was four times too high, in a perfect layer that left its fragments no free site, and 3 more layers gave no value. The 10 chances that a precursor reacts at a collision were 4.2 decades off, too high in 8, which misses, and is no better than guessing one value for all (rev-vdW-DF2 was 4.0 decades off, too high in 8, and misses). About half of those references are our estimates from the dose that saturates a face, whereas the calculation is for its best site. The 12 chances that H₂ or CH₄ reacts at a collision with a metal were 1.6 decades off, too high in 12, which passes (rev-vdW-DF2 was 1.0 decades off, too high in 10, and passes). The 43 full layers' densities were 27% off, which misses. On metals the outcome was right for 42 of 43 molecules that react on heating, and 18 of 27 that leave whole, which misses. Another 5 of its slowest cases hadn't ended. No rate was checked for a precursor of Mo, Ru or Hf, on a native oxide, or for any precursor on a layer. The Si₃N₄ slab isn't in its lowest form. The values here count from the slab as it was prepared, unless they say otherwise.", "definitions": "Energies are electronic ones, in eV, with no zero-point term. A binding energy, a top and a reaction energy count from the surface and the molecule apart, and are negative where they lie lower. A reaction's top is its highest saddle, or what stands in for one, and its products may lie higher still. Its barrier is that top above the whole molecule's bound state, as it's given. No barrier was searched between that state and the gas or a path's start, so the desorption barrier is taken as the binding's size. A reaction's values are those of the site where its path was followed, and its product may lie lower at another. A table of the fastest reaction's rates takes each method's own fastest at each temperature. But on a layer each reaction's way in from the gas was followed too, and gives the top where it's the harder step. A layer's loss counts from the intact layer, with any co-reactant apart. It's that of one of the better-held molecules, so a weaker one may go sooner, and the last ones later. A method that has no value for it is given r²SCAN+rVV10's in the fates. Those and the uptakes are a freshly dosed layer's, before any co-reactant. A star marks what is bound to the surface, and ·H a molecule or ligand that has taken up a hydrogen.", "rates": {"about": "Rates are by transition-state theory, from each named method's energies on r²SCAN+rVV10's structures, with a value for each temperature. The spread is the range of the methods' logarithms. rev-vdW-DF2 and optB88-vdW are close kin, so their agreement shows little. Gases are ideal, with their translation, rigid rotation, symmetry number and spin. Calculated vibrations are r²SCAN+rVV10's harmonic ones, of the whole molecule and of the surface's light atoms that it engages. A small imaginary one counts as real, and any under 50 cm⁻¹ is raised to that. Estimated vibrations come from a rule of ours, which turns a gas's rigid motions into soft vibrations and is fitted to calculated ones, so their prefactors are only typical ones. On 919 calculated states, most of them outside that fit, it misses the free energy's thermal part by 12% on average (about 13-fold in a rate at 280 °C), and by far more with bulky ligands, so it's shifted to match a like calculated state where there is one. For a bulky precursor that is bonded or reacting on an insulator's layer, that shift instead comes from fits of ours to how tightly its structure is held, made on about 4,000 calculated states. With each face left out in turn, they miss those states' thermal part by 5% on average (about threefold in a rate at 250 °C). They're less sure in the most crowded states, and at a top that is no saddle. On a conductor's layer the same fits are used, and are less sure, since they were made on insulators. They're corrected there by half of their mean miss on the clean face, for that precursor or else for others. Every site is taken to cover 0.2 nm², to match the calculated one, to ignore its neighbours and to trap each molecule that strikes it while it's empty. Desorption follows from that by detailed balance. “At once” marks a constant over kT/h, about 10¹³ s⁻¹, where this theory fails and no spread is given. A reaction's rate is how fast an unreacted site is converted for good, if that were its only reaction. A product can fall back until its by-product leaves, or until a further step uses it up, which is assumed to take a second. Only the time that a site spends unreacted is counted, so a rate can exceed that step's. A layer's group that leaves as a molecule counts as lost only once it's in the gas. An H atom that splits off an arriving molecule on a metal is assumed not to return. The rate includes the wait for a molecule, so it can't exceed the collisions, and methods that all reach that limit may still differ on the barrier. Tunnelling, other conformers and a weakly bound molecule's free gliding are left out, so the spread isn't the whole error. These are single steps on an ideal face, and not rates of growth.", "celsius": [150, 250, 350], "pressures_Pa": {"precursor": 10, "inhibitor": 100, "co-reactant": 100}}, "surfaces": {"Mo(110)": {"is": "bare Mo(110)", "work_function_eV": {"r²SCAN+rVV10": 4.74}}, "Si₃N₄": {"is": "amorphous Si₃N₄ with 4.3 NH₂ and 4.3 NH per nm²", "note": "This is one patch of 1.2 nm² of one glass, whose sites differ from each other and from other patches'. Its top has tetrahedra that share an edge, which may be unusually reactive.", "slab's_band_edges_from_the_vacuum_eV": {"r²SCAN+rVV10": {"highest_filled": -4.53, "lowest_empty": -0.76}, "HSE06-D3(BJ)": {"highest_filled": -5.15, "lowest_empty": -0.75}}}}, "precursor_on_the_clean_surfaces": {"Mo(110)": {"cell": "1.12 nm², 64 atoms before the gas, 3×3 k-points and 540 eV", "doubts": ["Some of these results are doubtful; see the notes after them."], "whole_molecule": {"held_by": "9 bonds between its C and the face's Mo, 4 bonds between its Mo and the face's Mo and 5 bonds between its O and the face's Mo", "shortest_distances_Å": {"its C to the face's Mo": 2.02, "its Mo to the face's Mo": 2.69, "its O to the face's Mo": 2.12}, "its_most_stretched_bond": "Mo–C, by 22%", "bader_charge_of_the_bound_molecule_e": -3.18, "binding_energy_eV": {"r²SCAN+rVV10": -5.35, "rev-vdW-DF2": -4.77, "optB88-vdW": -4.51, "spread": "0.84 eV (16%)"}, "vibrations": "calculated", "desorption": {"log10_prefactor_per_second_at_250_C": 20.0, "log10_rate_constant_per_second": {"r²SCAN+rVV10": [-44.3, -32.0, -23.7], "rev-vdW-DF2": [-37.4, -26.4, -19.0], "optB88-vdW": [-34.3, -23.9, -16.9], "spread": [10.0, 8.1, 6.8]}}}, "fastest_reaction_by_r²SCAN+rVV10_at_250_C": {"equation": "Mo(CO)₆ → Mo(CO)₅* + CO*", "doubts": ["Some of these results are doubtful; see the notes after them."], "sort": "scission of its Mo–CO bond", "lengths_at_its_top_Å": {"Mo–C, parting": 2.7}, "bader_charge_of_the_gas's_atoms_at_its_end_e": -3.06, "reaction_energy_eV": {"r²SCAN+rVV10": -5.92, "rev-vdW-DF2": -5.3, "optB88-vdW": -5.03, "spread": "0.89 eV (15%)"}, "vibrations": "calculated", "log10_prefactor_per_second_at_250_C": 12.5, "notes_on_the_results": {"doubts": ["One of its bonds parts where no saddle was located, so its saddle is that of another stage.", "Its reaction energy is that of a lower form of the product, to which no way was calculated."]}}, "notes_on_the_results": {"doubts": ["The bound molecule has a bond far longer than in the gas (Mo–C, by 22%), so it's only loosely called whole."]}}, "Si₃N₄": {"whole_molecule": {"held_by": "1 hydrogen bond between its O and the face's H", "shortest_distances_Å": {"its O to the face's H": 2.25}, "bader_charge_of_the_bound_molecule_e": -0.04, "binding_energy_eV": {"r²SCAN+rVV10": -0.55, "rev-vdW-DF2": -0.41, "optB88-vdW": -0.62, "HSE06-D3(BJ)": -0.67, "ωB97M-V": -0.6, "spread": "0.26 eV (47%)"}, "vibrations": "calculated", "desorption": {"log10_prefactor_per_second_at_250_C": 16.8, "log10_rate_constant_per_second": {"r²SCAN+rVV10": [11.6, 12.6, "at once"], "rev-vdW-DF2": ["at once", "at once", "at once"], "optB88-vdW": [10.7, 11.9, 12.7], "HSE06-D3(BJ)": [10.1, 11.4, 12.3], "ωB97M-V": [10.9, 12.1, 12.8]}}}, "fastest_reaction_by_r²SCAN+rVV10_at_250_C": {"equation": "Mo(CO)₆ → Mo(CO)₅* + CO", "sort": "loss of its CO to the gas", "lengths_at_its_top_Å": {"Mo–C, parting": 2.66, "Mo–N, forming": 2.89}, "reaction_energy_with_the_by_product_in_the_gas_eV": {"r²SCAN+rVV10": -0.04, "rev-vdW-DF2": 0.04, "optB88-vdW": -0.15, "HSE06-D3(BJ)": -0.2, "ωB97M-V": -0.19, "spread": "0.24 eV"}, "desorption_barrier_of_the_by_product_eV": {"r²SCAN+rVV10": 0.32, "rev-vdW-DF2": 0.29, "optB88-vdW": 0.37, "HSE06-D3(BJ)": 0.35, "ωB97M-V": 0.32, "spread": "0.08 eV (25%)"}, "vibrations": "calculated", "log10_prefactor_per_second_at_250_C": 12.6}, "other_reactions": [{"equation": "Mo(CO)₆ → MoC₆O₆(NH₂)*, with what it took from the face in brackets", "doubts": ["Some of these results are doubtful; see the notes after them."], "r²SCAN+rVV10": {"reaction_energy_eV": -0.6}, "notes_on_the_results": {"doubts": ["Its reaction energy is that of a lower form of the product, to which no way was calculated."]}}]}}, "inhibitor_on_the_clean_surfaces": {"Mo(110)": {"cell": "1.12 nm², 64 atoms before the gas, 3×3 k-points and 540 eV", "doubts": ["Some of these results are doubtful; see the notes after them."], "whole_molecule": {"held_by": "2 bonds between its Si and the face's Mo and 4 bonds between its O and the face's Mo", "shortest_distances_Å": {"its Si to the face's Mo": 2.6, "its O to the face's Mo": 2.15}, "its_most_stretched_bond": "Si–O, by 22%", "bader_charge_of_the_bound_molecule_e": -0.93, "binding_energy_eV": {"r²SCAN+rVV10": -2.03, "rev-vdW-DF2": -1.76, "optB88-vdW": -1.78, "spread": "0.27 eV (13%)"}, "vibrations": "calculated", "desorption": {"log10_prefactor_per_second_at_250_C": 21.5, "log10_rate_constant_per_second": {"r²SCAN+rVV10": [-2.1, 2.4, 5.5], "rev-vdW-DF2": [1.1, 5.0, 7.6], "optB88-vdW": [0.9, 4.8, 7.5], "spread": [3.2, 2.6, 2.1]}}}, "fastest_reaction_by_r²SCAN+rVV10_at_250_C": {"equation": "Si(nPr)(OMe)₃ → Si(nPr)(OMe)₂* + OMe*", "doubts": ["Some of these results are doubtful; see the notes after them."], "sort": "scission of its Si–OMe bond", "lengths_at_its_top_Å": {"Si–O, parting": 2.57}, "bader_charge_of_the_gas's_atoms_at_its_end_e": -1.19, "reaction_energy_eV": {"r²SCAN+rVV10": -3.01, "rev-vdW-DF2": -2.73, "optB88-vdW": -2.78, "spread": "0.28 eV (9%)"}, "vibrations": "calculated", "notes_on_the_results": {"doubts": ["Another proposed path, which might be lower, came to nothing in DFT.", "Its reaction energy is that of a lower form of the product, to which no way was calculated."]}}, "other_reactions": [{"equation": "Si(nPr)(OMe)₃ → SiC₅H₁₃O₂* + CH₂O* + H*, in which further bonds part too", "doubts": ["Some of these results are doubtful; see the notes after them."], "r²SCAN+rVV10": {"reaction_energy_eV": -3.41}, "notes_on_the_results": {"doubts": ["Bonds other than its own changed too, and the energies include that.", "Its reaction energy is that of a lower form of the product, to which no way was calculated."]}}], "notes_on_the_results": {"doubts": ["The bound molecule has a bond far longer than in the gas (Si–O, by 22%), so it's only loosely called whole."]}}, "Si₃N₄": {"whole_molecule": {"held_by": "3 hydrogen bonds between its O and the face's H", "shortest_distances_Å": {"its O to the face's H": 2.13}, "bader_charge_of_the_bound_molecule_e": -0.01, "binding_energy_eV": {"r²SCAN+rVV10": -0.92, "rev-vdW-DF2": -0.81, "optB88-vdW": -1.1, "HSE06-D3(BJ)": -0.98, "ωB97M-V": -1.02, "spread": "0.29 eV (32%)"}, "vibrations": "calculated", "desorption": {"log10_prefactor_per_second_at_250_C": 19.6, "log10_rate_constant_per_second": {"r²SCAN+rVV10": [10.0, 11.8, 13.1], "rev-vdW-DF2": [11.3, 12.9, "at once"], "optB88-vdW": [7.8, 10.1, 11.6], "HSE06-D3(BJ)": [9.3, 11.3, 12.6], "ωB97M-V": [8.8, 10.9, 12.3], "spread": [3.5, 2.8, null]}}}, "fastest_reaction_by_r²SCAN+rVV10_at_250_C": {"equation": "N–H* + Si(nPr)(OMe)₃ → N–Si(nPr)(OMe)₂* + MeOH", "sort": "exchange of its OMe with the face's N–H", "lengths_at_its_top_Å": {"N–H, parting": 1.06, "Si–O, parting": 2.54, "H–O, forming": 1.56, "Si–N, forming": 1.83}, "reaction_energy_with_the_by_product_in_the_gas_eV": {"r²SCAN+rVV10": -0.14, "rev-vdW-DF2": -0.08, "optB88-vdW": -0.25, "HSE06-D3(BJ)": -0.33, "ωB97M-V": -0.2, "spread": "0.25 eV (179%)"}, "desorption_barrier_of_the_by_product_eV": {"r²SCAN+rVV10": 0.53, "rev-vdW-DF2": 0.48, "optB88-vdW": 0.59, "HSE06-D3(BJ)": 0.5, "ωB97M-V": 0.55, "spread": "0.11 eV (21%)"}, "vibrations": "calculated", "log10_prefactor_per_second_at_250_C": 10.9}}}, "inhibitor_layers": {"Mo(110)": {"form": "a layer of SiC₅H₁₃O₂ and CH₂O from Si(nPr)(OMe)₃, held by Si–Mo and O–Mo bonds (Si(nPr)(OMe)₃ → SiC₅H₁₃O₂* + CH₂O* + ½ H₂)", "doubts": ["Some of these results are doubtful; see the notes after them."], "molecules_in_the_cell": 3, "molecules_per_nm2": 2.0, "height_Å": 6.0, "bonds_to_the_face_of_its_largest_fragment": {"Si–Mo": {"for_each_molecule": 1.0, "mean_Å": 2.5}, "O–Mo": {"for_each_molecule": 1.7, "mean_Å": 2.25}}, "share_of_the_face_hidden_from_above": 0.97, "widest_opening_from_above_Å": 0.8, "widest_opening_with_one_missing_Å": 4.0, "energy_of_adding_the_first_eV": {"r²SCAN+rVV10": -2.9, "rev-vdW-DF2": -2.66, "optB88-vdW": -2.62, "spread": "0.28 eV (10%)"}, "loss_by_heat": {"equation": "C₅H₁₃O₂Si* → C₃H₇* + C₂H₆O₂Si*", "doubts": ["Some of these results are doubtful; see the notes after them."], "reaction_energy_eV": {"r²SCAN+rVV10": 0.28, "rev-vdW-DF2": 0.32, "optB88-vdW": 0.47, "spread": "0.19 eV (68%)"}, "vibrations": "calculated and estimated", "log10_rate_of_crossing_its_top_per_molecule_per_second": {"r²SCAN+rVV10": [3.3, 5.1, 6.4], "rev-vdW-DF2": [3.5, 5.3, 6.6], "optB88-vdW": [2.2, 4.3, 5.7], "spread": [1.3, 1.0, 0.9]}, "notes_on_the_results": {"doubts": ["By r²SCAN+rVV10 at 250 °C its product mostly falls back, so its rate of crossing is an upper limit on its decomposing by this path.", "A stretch of its way has no located saddle, and a higher one may lie there.", "In C₅H₁₃O₂Si* → C₃H₇* + C₂H₆O₂Si* nothing was followed to the gas. Its products lie where the path ended, which may be far above their lowest places. So the molecule may decompose nearly as fast as it crosses that top.", "Its molecules also rest on the face by a fully bonded N, O or S. Scissions at that atom weren't searched, so the layer may go far sooner than this."]}}, "loss_by_H₂": {"equation": "C₅H₁₃O₂Si* + H₂ → C₅H₁₄O₂Si + H*", "doubts": ["An estimate of a top's vibrations is raised by 0.07 eV at 500 K, which is the median excess of the calculated ones in like losses.", "Some of these results are doubtful; see the notes after them."], "reaction_energy_with_the_by_product_in_the_gas_eV": {"r²SCAN+rVV10": 1.07, "rev-vdW-DF2": 1.0, "optB88-vdW": 1.25, "spread": "0.25 eV (23%)"}, "vibrations": "calculated and estimated", "log10_rate_per_molecule_per_second": {"r²SCAN+rVV10": [-9.4, -6.3, -4.6], "rev-vdW-DF2": [-8.6, -6.1, -4.5], "optB88-vdW": [-8.5, -6.0, -4.4], "spread": [0.9, 0.3, 0.2]}, "notes_on_the_results": {"doubts": ["Its top has no imaginary vibration among the atoms that were moved, so it's very flat, or needs more of the face to move.", "Its saddle is very loose, or another motion's.", "A path with a saddle 1.15 eV lower was passed over, for its poorer product or its other stages.", "The layer is crowded, in that its weakest molecule gains 1.0 eV less than a lone one in r²SCAN+rVV10. Any one molecule's loss can relieve that, so a fast loss may only thin the layer."]}}, "notes_on_the_results": {"doubts": ["A lone molecule's first product reacted further as DFT relaxed it, and the layer is of what it became. In a crowded layer that might not happen.", "The program warned of the cell with 4 molecules (density in vacuum)."]}}, "Si₃N₄": {"no_layer": "No layer was built, since by r²SCAN+rVV10 the whole molecule leaves within a second even at 100 °C, and no reaction that was found would leave a lasting product within an hour at 1 kPa and up to 400 °C."}}, "precursor_on_a_full_layer": {"Mo(110)": {"note": "These take the layer as given, though r²SCAN+rVV10 doesn't show it to stay at 150 or 250 or 350 °C.", "cell": "1.54 nm², with 163 atoms in the slab and its layer, 2×2 k-points and a cutoff of 540 eV", "whole_molecule": {"held_by": "no bond or hydrogen bond, going by distances", "shortest_distances_Å": {"its O to an inhibitor's H": 2.38}, "height_of_its_Mo_above_the_undisturbed_layer's_highest_heavy_atom_Å": 1.8, "bader_charge_of_the_bound_molecule_e": -0.04, "binding_energy_eV": {"r²SCAN+rVV10": -0.56, "rev-vdW-DF2": -0.47, "optB88-vdW": -0.72, "spread": "0.25 eV (45%)"}, "vibrations": "estimated", "desorption": {"log10_prefactor_per_second_at_250_C": 16.4, "log10_rate_constant_per_second": {"r²SCAN+rVV10": [11.1, 12.1, 12.8], "rev-vdW-DF2": [12.1, 12.9, "at once"], "optB88-vdW": [9.2, 10.6, 11.5], "spread": [2.9, 2.3, null]}}}}}, "precursor_on_a_layer_with_one_molecule_missing": {"Mo(110)": {"note": "These take the layer as given, though r²SCAN+rVV10 doesn't show it to stay at 150 or 250 or 350 °C.", "cell": "1.54 nm², with 138 atoms in the slab and its layer, 2×2 k-points and a cutoff of 540 eV", "doubts": ["Some of these results are doubtful; see the notes after them."], "not_searched": ["No further reaction was searched, since in the learned potential the precursor reacts freely with the face itself."], "whole_molecule": {"held_by": "bonding of its C to the face's Mo, bonding of its O to the face's Mo and bonding of its Mo to the face's Mo", "shortest_distances_Å": {"its C to the face's Mo": 2.11}, "height_of_its_Mo_above_the_undisturbed_layer's_highest_heavy_atom_Å": -2.8, "bader_charge_of_the_bound_molecule_e": -3.62, "binding_energy_eV": {"r²SCAN+rVV10": -5.55, "rev-vdW-DF2": -4.97, "optB88-vdW": -4.8, "spread": "0.75 eV (14%)"}, "vibrations": "estimated", "desorption": {"log10_prefactor_per_second_at_250_C": 20.3, "log10_rate_constant_per_second": {"r²SCAN+rVV10": [-45.3, -32.7, -24.2], "rev-vdW-DF2": [-38.3, -27.1, -19.5], "optB88-vdW": [-36.3, -25.5, -18.2], "spread": [9.0, 7.2, 6.0]}}}, "notes_on_the_results": {"doubts": ["It counts as whole here, but has taken so much charge from the surface that it has all but reacted.", "The search moved inhibitors by up to 3.0 Å across the face, and the energies include that. No barrier to those moves was calculated, so the layer may block more than this shows."]}}}, "comparison": {"about": "These are calculated steps on ideal slabs, and no forecast of whether or where a film grows, even where the methods agree. A rule that we built on such steps called 22 of 50 published cases of selective deposition rightly (44%), where always saying “no selectivity” gets 25. What follows comes from the same states as the rates above. The precursor's uptake is how often an empty site gains it for at least a second. Where the bound molecule stays that long, every collision is assumed to count, less any that a calculated saddle before that state turns back. Otherwise it's the collisions times the chance of its likeliest reaction that leaves its central atom there. It has a range where a product can fall back or carry that atom off, or where the whole molecule, if it ignored its neighbours, would fill most sites but leaves within a second, as the further step that uses that state up takes a second or no time. Where r²SCAN+rVV10 has a by-product leave within that second, its calculated exit is the further step, and gives no range. By our own criterion the inhibitor stays where a lone molecule takes the layer's form within 100 s at 100 Pa, and then can't return to the gas within a second. A form that loses an H to a metal, or an acidic one to a bare metallic nitride's N or a metal's adsorbed O (whose hop to the metal is assumed), stays instead unless it's over 0.2 eV uphill in free energy, with that H adsorbed or gone as H₂ at 0.1 Pa, and always where we lack the H's energy. The layer is then taken to be complete, unless heat removes one of its molecules, or takes one over the top of a scission on a metal (other than a β hydrogen's), within a second, which may only thin it, and the precursor then has no rate. Nor has it where a form that wouldn't last crosses such a top, or loses one of two fragments other than H, sooner than it returns to the gas. Otherwise, where no form stays the surface is taken to be clean, though a few molecules may still break there, and where only another form does, whose layer wasn't calculated, the precursor has no rate. A layer is full by our own cut-off on what a further molecule gains, and a missing molecule's site is as it was before the inhibitor came. Further bonds, cross-links and reactions of a molecule's leftover ligands are left out, and only a few sorts of loss were searched. A form that has given off a by-product is assumed not to return, though on a hydroxylated oxide it might, by taking a neighbouring OH's proton.", "the_inhibitor's_fate": {"Mo(110)": {"note": "These leave out a possible way of decomposing, which wasn't searched.", "r²SCAN+rVV10": ["thins or decomposes", "thins or decomposes", "thins or decomposes"], "rev-vdW-DF2": ["thins or decomposes", "thins or decomposes", "thins or decomposes"], "optB88-vdW": ["thins or decomposes", "thins or decomposes", "thins or decomposes"]}, "Si₃N₄": {"r²SCAN+rVV10": ["reacts too slowly to stay", "reacts too slowly to stay", "reacts too slowly to stay"], "rev-vdW-DF2": ["reacts too slowly to stay", "reacts too slowly to stay", "reacts too slowly to stay"], "optB88-vdW": ["reacts too slowly to stay", "reacts too slowly to stay", "reacts too slowly to stay"], "HSE06-D3(BJ)": ["reacts too slowly to stay", "reacts too slowly to stay", "reacts too slowly to stay"], "ωB97M-V": ["reacts too slowly to stay", "reacts too slowly to stay", "reacts too slowly to stay"]}}, "log10_of_the_precursor's_uptake_on_Mo(110)_over_that_on_Si₃N₄": {"without the inhibitor": {"r²SCAN+rVV10": [11.8, 10.3, 9.3], "rev-vdW-DF2": [13.2, 11.5, 10.3], "optB88-vdW": [10.4, 9.2, 8.4], "spread": [2.8, 2.3, 1.9]}}, "at_250_C": {"the inhibitor": "By r²SCAN+rVV10, on Mo(110) the inhibitor thins or decomposes, and on Si₃N₄ it reacts too slowly to stay. On Mo(110) heat breaks up a better-held molecule of the layer in very roughly 10^-5 s (C₅H₁₃O₂Si* → C₃H₇* + C₂H₆O₂Si*, +0.3 eV), though its fragments may rejoin. What that leaves can differ from the calculated gap. On Mo(110) the layer is of what a lone molecule went on to become (Si(nPr)(OMe)₃ → SiC₅H₁₃O₂* + CH₂O* + ½ H₂) after scission of one of its C–H bonds, which might not happen in a crowd.", "without the inhibitor": "By r²SCAN+rVV10, on Mo(110) the precursor binds by 5.4 eV and stays, and is assumed to be taken up at every collision, which is an upper limit, as any barrier on its way in is left out. On Mo(110) its bound state already has a bond far longer than in the gas, and so is partly reacted. On Si₃N₄ the precursor is taken up by reacting (Mo(CO)₆ → Mo(CO)₅* + CO), at about 10^-6 s⁻¹. Its calculated uptake is at least tenfold faster on Mo(110) by all 3 methods."}}, "run_times": {"about": "Measured hours of all the calculations that this pair draws on, most of which other records share. A card is a GPU.", "programs": ["dft", "dft", "PET-MAD-S 1.6.0", "simple-dftd3 1.7"], "r²SCAN+rVV10": {"core_hours": 1817.78, "card_hours": 0.33}, "rev-vdW-DF2": {"core_hours": 246.54}, "optB88-vdW": {"core_hours": 201.88}, "HSE06-D3(BJ)": {"core_hours": 0.07, "card_hours": 0.07}, "ωB97M-V": {"core_hours": 0.17, "card_hours": 0.13}, "searches, and other runs": {"core_hours": 377.93, "card_hours": 0.15}}}